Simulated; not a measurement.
{"formula": "Cd3Mn2Te5", "space_group": "I-4m2", "property": "orbital make-up of the electronic states", "method": {"name": "r²SCAN+rVV10, with Löwdin's projections of the states", "program": "our DFT code", "known_error": "In our tests on 61 crystals, our DFT code and VASP agreed within 0.05 eV on a centre and 1 point on a share nine times in ten, but another choice of orbitals often changes a share by 10 to 60% of itself, and typically moves a centre by 0.1 eV, or by 0.3 for an early metal's d and 0.7 for a metal's p."}, "notes": ["Our DFT code projects the states on free atoms' orbitals, made orthogonal by Löwdin's method, and our own script averages over energy, so counts and shares are approximate.", "A shell's centre is the mean energy of the middle 80% of its filled states, over all its element's atoms, and its marks are the means around their 10% and 90% points. Its count includes its share of the bonds, so a formally empty shell has one too.", "In our tests against measurement (in arXiv:1505.05245 and arXiv:2007.11150), r²SCAN put the d states of Zn and Cd 1.6 to 3.2 eV too high.", "Energies are from the valence-band top, and states are counted down to −12 eV, or −17 for Cd 4d, Te 5s and Te 5p. A shell may have gaps between its marks, so its centre is a mean and needn't be a level. Weight in a distant band can pull a mark far out, and the centre too.", "The shares of the highest filled and the lowest empty state are means over any states that are degenerate with them. Those within 0.3 eV can differ, since a flatter band nearby can outweigh that state.", "These states are calculated without spin–orbit coupling, which would split Te 5p.", "The remaining notes are on the crystal's structure and ground state.", "Without a U, the gap in r²SCAN+rVV10 of a compound with moments on an open d shell can be several times too narrow.", "With spin–orbit coupling a gap in r²SCAN+rVV10 is usually too narrow, so it needn't be nearer the real one than the gap without.", "r²SCAN+rVV10 can choose the wrong magnetic order, or give one to a crystal that really has none."], "caution": "Some of these results are doubtful; see the notes after them.", "structure": {"cell": {"a": 4.543, "c": 32.017}, "sites": [["Cd", "2a", 0, 0, 0], ["Cd", "4e", 0, 0, 0.1981], ["Mn", "4e", 0, 0, 0.401], ["Te", "2c", 0, 0.5, 0.25], ["Te", "4f", 0, 0.5, 0.0522], ["Te", "4f", 0, 0.5, 0.6459]], "relaxed_in": "r²SCAN+rVV10", "starting_structure": "a calculated one, made by putting other elements into a structure from the Materials Project or the Crystallography Open Database and relaxing it with the learned potential PET-OMat"}, "values": {"filled_shells": {"Cd 4d": {"electrons_per_atom": 10.0, "centre_eV": -8.17, "lower_mark_eV": -8.4, "upper_mark_eV": -7.9}, "Mn 3d": {"electrons_per_atom": 5.4, "centre_eV": -2.76, "lower_mark_eV": -3.5, "upper_mark_eV": -0.9}, "Te 5s": {"electrons_per_atom": 1.9, "centre_eV": -10.67, "lower_mark_eV": -11.0, "upper_mark_eV": -8.0}, "Te 5p": {"electrons_per_atom": 5.1, "centre_eV": -1.95, "lower_mark_eV": -3.9, "upper_mark_eV": -0.5}}, "shares_within_0.3_eV_of_the_valence_band_top_percent": {"Te 5p": 77, "Mn 3d": 17, "Cd 4d": 2, "the rest": 4}, "shares_within_0.3_eV_of_the_conduction_band_bottom_percent": {"Mn 3d": 35, "Te 5s": 11, "Te 5p": 9, "the rest": 45}, "shares_of_the_highest_filled_state_percent": {"Te 5p": 73, "Mn 3d": 23, "Cd 4d": 2, "the rest": 3}, "shares_of_the_lowest_empty_state_percent": {"Te 5s": 22, "Mn 3d": 11, "Te 5p": 7, "the rest": 60}}, "ground_state": {"method": "r²SCAN+rVV10", "program": "our DFT code", "energy_above_hull_meV_per_atom": 12, "magnetic_order": "antiferromagnetic"}, "notes_on_the_results": {"notes": ["The rest of the states lies in shells that aren't named, such as most elements' outer s, or in no orbital, as between the atoms. At the conduction-band bottom it is so large that the named shells are a poor description. Most metals' empty p shells aren't projected on, so their neighbours' counts and shares take in part of that weight.", "The remaining notes are on the crystal's structure and ground state.", "The ground state's band edges weren't searched for again with spin–orbit coupling, so its gap with that may be too wide."]}, "run_times": {"this_property": ["Our DFT code, r²SCAN+rVV10 single point with density of states (20 atoms, 4×4×4 k-mesh, 9×9×9 k-mesh for the density of states, spin-polarised): 9.1 min on 16 vCPUs (Intel Xeon)."]}}